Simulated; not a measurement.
{"molecule": "PtO(OH)", "what": "How hydroxooxoplatinum ionises, takes up an electron and breaks into ions, in the gas", "formula": "HO2Pt", "ligands": {"OH": "hydroxo"}, "about": "Each species is calculated as one molecule in vacuum, in its lowest form found. Molecules are chosen to fill series, and some have never been made.", "series": ["The ions of MO(OH), in the gas", "The ions of Pt(O)X, in the gas", "The ions of PtO(OH)ₙ, in the gas", "Ions by the loss of O from MO(OH), in the gas", "Ions by the loss of O from Pt(O)X, in the gas", "Ions by the loss of O from PtO(OH)ₙ, in the gas", "Ions by the loss of OH from MO(OH), in the gas", "Ions by the loss of X from Pt(O)X, in the gas"], "method": {"program": "PySCF 2.15.1, with density fitting. Our own code converges most of its orbitals, by direct minimisation, moves the atoms, and does some of its sums in a faster order.", "structures": "Relaxed in ωB97X-D3(BJ) and def2-TZVP (def2-SVP on C and H past 12 atoms), with core potentials beyond Kr, and with diffuse s and p functions for an anion. Differences of its forces gave the harmonic vibrations. Hirshfeld's charges and spins rest on spherical, spin-restricted Hartree–Fock atoms in their ground configurations, with fractional fillings.", "search": "A neutral's shapes, conformers and spins were searched with the learned potential OrbMol-v2, and then with DFT. Each ion was relaxed in its likely spins, first in def2-SVP, from the neutral's structure, from forms that the potential proposed and, with up to 8 atoms, from stretched and bent ones. It's the lowest form that any start reached, even if its bonds changed. Other isomers weren't searched for, and may lie lower.", "energies": "Differences of single points on those structures, with all electrons and scalar relativity (X2C), in x2c-TZVPPall with diffuse s, p and d functions (on H, x2c-TZVPall with a diffuse s). Each electronic state is the lowest found in ωB97X-D3(BJ), and the other methods start from it. Open shells are unrestricted, and so is a singlet where that was found to lower it. The main method is ωB97M-V, whose VV10 term is added after convergence, and B2GP-PLYP is a double hybrid. Each species has the spin that is lowest in ωB97M-V, unless all three other functionals put another lower. PBE0, and r²SCAN more so, tend to spread a hole or an extra electron too widely, which makes such ions too stable. An anion counts only if it holds its electron, in ωB97M-V and at its own structure, since the energy of one that doesn't depends on the basis.", "CCSD(T)": "On BHandHLYP's determinant of the same state, in x2c-QZVPPall with diffuse s to f functions (on H, x2c-TZVPPall with diffuse s and p). The empty orbitals are cut to the natural ones with fillings over about 10⁻⁴, and MP2 adds the rest. The valence is correlated, with the outer core of groups 1 to 12 and the filled d shell of groups 13 and 14. It isn't extrapolated to a complete basis.", "shared_terms": "Every method's value includes the same spin–orbit shift, from two-component X2C with Boettger's screening, in a split-valence basis, with 30% exact and 70% non-collinear Slater exchange, whose spin part is scaled where a transition metal's spin would otherwise change. In tests that scaling itself lowered a state by up to 0.14 eV (2% of an ionisation energy), and which states had it isn't recorded. The shift can also miss much of a degenerate level's lowering, which matters most in small radicals of heavy metals. Adiabatic values and thresholds are for 0 K, with the same unscaled zero-point energies. Vertical ones have none. An affinity is positive where the anion lies below the neutral.", "neutrals_whose_search_was_refined_in_PBE0-D3(BJ)_in_dft": ["OH"]}, "checks_against_measurements": ["On 24 measured vertical ionisation energies of transition metals' compounds (d⁰ and d¹⁰ halides and oxides, metallocenes and two carbonyls), ωB97M-V is off by a mean of 0.22 eV (2.3%), which passes the limit of 5% that was set beforehand, as do its trends. It had no case like this one, so this counts as unchecked.", "On 23 measured adiabatic ionisation energies of transition metals' compounds (small oxides, carbonyls, Cp compounds and three monofluorides), ωB97M-V is off by a mean of 0.22 eV (2.9%), which passes the limit of 5% that was set beforehand, as do its trends. It had no case like this one, so this counts as unchecked.", "On 36 measured adiabatic electron affinities of transition metals' compounds (mostly oxides and carbonyls, with only two halides), ωB97M-V is off by a mean of 0.20 eV (9.8%), which passes the limit of 12% that was set beforehand, as do its trends. It had no case like this one, so this counts as unchecked.", "On 14 measured vertical detachment energies (two thirds of them of metal halides' closed-shell anions), ωB97M-V is off by a mean of 0.13 eV (2.7%), but that is too few to judge. It gave no value for 1 more. Its mean signed error is -2.0%, and its largest is 0.22 eV. Its differences between related molecules are 17% off, and 5 of the 5 that are clearly not zero have the right sign. The other methods' mean errors are PBE0-D3(BJ) 11.1% on 14, r²SCAN-D4 15.0% on 14, B2GP-PLYP-D3(BJ) 5.4% on 14, CCSD(T) 1.2% on 14.", "On 16 measured thresholds of dissociative ionisation (of halomethanes, three hydrides and three carbonyls), ωB97M-V is off by a mean of 0.25 eV (2.1%), which passes the limit of 3% that was set beforehand, as do its trends. It had no case like this one, so this counts as unchecked.", "Vertical affinities and the other thresholds have no check of their own."], "check_of_the_search": "120 of these molecules, of up to 25 atoms, were drawn at random and calculated again from other starts, with twice the search. Of 63 main-group ones, 59 kept their ionisation energies and adiabatic affinity within 0.05 eV (about 0.5% of an ionisation energy), and in 1 a value changed by over 0.2 eV or only one search found the ion. Of 57 with a transition metal, 54 kept their ionisation energies and adiabatic affinity within 0.05 eV (about 0.5% of an ionisation energy), and in none a value changed by over 0.2 eV or only one search found the ion.", "check_in_a_second_code": "Psi4 1.11 repeated ωB97M-V's single points for 56 small molecules drawn at random, from its own first guess and with no search for the electronic state. Of 99 adiabatic ionisation energies and affinities, 88 agree within 0.02 eV (about 0.2% of an ionisation energy, or 1% of an affinity), and 9 differ by over 0.1 eV. In 8 of those Psi4's total energies are the higher, as they would be if it stopped in a higher state. The median difference is 0.3 meV. ", "doubts": ["Some of these results are doubtful; see the notes after them."], "ionisation": {"vertical_ionisation_energy": {"eV": {"ωB97M-V": 10.32, "PBE0-D3(BJ)": 10.27, "r²SCAN-D4": 10.32, "B2GP-PLYP-D3(BJ)": 10.72, "CCSD(T)": 10.54}, "agreement": "They agree on its sign, and span 0.45 eV (4% of ωB97M-V's).", "of_which_eV": {"spin–orbit": 0.0}}, "adiabatic_ionisation_energy": {"eV": {"ωB97M-V": 9.95, "PBE0-D3(BJ)": 9.89, "r²SCAN-D4": 9.72, "B2GP-PLYP-D3(BJ)": 9.05, "CCSD(T)": 9.49}, "agreement": "They agree on its sign, and span 0.90 eV (9% of ωB97M-V's).", "of_which_eV": {"zero-point": 0.01, "spin–orbit": -0.16}}, "the_ion's_relaxation_from_the_neutral's_structure_in_ωB97M-V_eV": -0.21, "the_orbital_that_is_emptied_in_ωB97M-V": {"percent_on": {"Pt 6s": 42, "Pt 5d": 38, "O 2p": 18}, "rms_radius_Å": 1.4, "without_that_electron_it_is_a": "triplet"}}, "attachment": {"vertical_electron_affinity": {"eV": {"ωB97M-V": 2.4, "PBE0-D3(BJ)": 2.35, "r²SCAN-D4": 2.19, "B2GP-PLYP-D3(BJ)": 2.52, "CCSD(T)": 2.27}, "agreement": "They agree on its sign, and span 0.33 eV (14% of ωB97M-V's).", "of_which_eV": {"spin–orbit": -0.11}}, "adiabatic_electron_affinity": {"eV": {"ωB97M-V": 2.88, "PBE0-D3(BJ)": 2.79, "r²SCAN-D4": 2.68, "B2GP-PLYP-D3(BJ)": 2.98, "CCSD(T)": 2.79}, "agreement": "They agree on its sign, and span 0.30 eV (10% of ωB97M-V's).", "of_which_eV": {"zero-point": 0.02, "spin–orbit": -0.14}}, "anion's_vertical_detachment_energy": {"eV": {"ωB97M-V": 3.09, "PBE0-D3(BJ)": 3.01, "r²SCAN-D4": 2.83, "B2GP-PLYP-D3(BJ)": 3.43, "CCSD(T)": 2.95}, "agreement": "They agree on its sign, and span 0.60 eV (19% of ωB97M-V's).", "of_which_eV": {"spin–orbit": -0.25}}, "the_ion's_relaxation_from_the_neutral's_structure_in_ωB97M-V_eV": -0.48, "the_extra_electron's_orbital_in_the_relaxed_anion_in_ωB97M-V": {"percent_on": {"Pt 5d": 58, "O 2p": 41}, "rms_radius_Å": 1.5, "without_that_electron_it_is_a": "doublet"}}, "breaking": {"a_threshold_is": "The least energy that an electron has to bring, for two parts at rest in their lowest forms. An ion can appear later than that, since no barrier or rate of breaking is calculated, and attachment happens only at the molecule's resonances, which aren't calculated either. A negative threshold means that the step gives out energy. To break a bond into neutrals or an ion pair, an electron usually has to excite the molecule first, which can take several eV more than the energy given. Only the breaks that are listed were calculated, and another, such as one within a ligand or the loss of H2 or HX, may need less.", "breaks": [{"parts": [{"species": "Pt(OH)", "name": "hydroxoplatinum", "spins": {"Pt(OH)": "doublet", "Pt(OH)⁺": "triplet", "Pt(OH)⁻": "singlet"}, "in_ωB97M-V_eV": {"adiabatic ionisation energy": 9.07, "adiabatic electron affinity": 1.7}}, {"species": "O", "name": "oxygen atom", "spins": {"O": "triplet", "O⁺": "quartet", "O⁻": "doublet"}, "in_ωB97M-V_eV": {"adiabatic ionisation energy": 13.79, "adiabatic electron affinity": 1.47}}], "thresholds": [{"bond dissociation energy at 0 K": "PtO(OH) → Pt(OH) + O", "eV": {"ωB97M-V": 4.11, "PBE0-D3(BJ)": 4.31, "r²SCAN-D4": 4.84, "B2GP-PLYP-D3(BJ)": 4.26, "CCSD(T)": 4.43}, "agreement": "They agree on its sign, and span 0.73 eV (18% of ωB97M-V's).", "of_which_eV": {"zero-point": -0.09, "spin–orbit": -0.02}}, {"dissociative ionisation": "e⁻ + PtO(OH) → Pt(OH)⁺ + O + 2 e⁻", "eV": {"ωB97M-V": 13.18, "PBE0-D3(BJ)": 13.45, "r²SCAN-D4": 14.15, "B2GP-PLYP-D3(BJ)": 13.53, "CCSD(T)": 13.76}, "agreement": "They agree on its sign, and span 0.97 eV (7% of ωB97M-V's).", "of_which_eV": {"zero-point": -0.09, "spin–orbit": 0.0}, "dissociation_energy_of_PtO(OH)⁺_into_these_in_ωB97M-V_eV": 3.23}, {"dissociative ionisation": "e⁻ + PtO(OH) → Pt(OH) + O⁺ + 2 e⁻", "eV": {"ωB97M-V": 17.9, "PBE0-D3(BJ)": 18.13, "r²SCAN-D4": 18.53, "B2GP-PLYP-D3(BJ)": 17.91, "CCSD(T)": 17.93}, "agreement": "They agree on its sign, and span 0.63 eV (4% of ωB97M-V's).", "of_which_eV": {"zero-point": -0.09, "spin–orbit": -0.02}, "dissociation_energy_of_PtO(OH)⁺_into_these_in_ωB97M-V_eV": 7.94}, {"dissociative attachment": "e⁻ + PtO(OH) → Pt(OH)⁻ + O", "eV": {"ωB97M-V": 2.41, "PBE0-D3(BJ)": 2.56, "r²SCAN-D4": 3.09, "B2GP-PLYP-D3(BJ)": 2.35, "CCSD(T)": 2.48}, "agreement": "They agree on its sign, and span 0.74 eV (31% of ωB97M-V's).", "of_which_eV": {"zero-point": -0.09, "spin–orbit": 0.1}, "dissociation_energy_of_PtO(OH)⁻_into_these_in_ωB97M-V_eV": 5.29}, {"dissociative attachment": "e⁻ + PtO(OH) → Pt(OH) + O⁻", "eV": {"ωB97M-V": 2.64, "PBE0-D3(BJ)": 2.94, "r²SCAN-D4": 3.35, "B2GP-PLYP-D3(BJ)": 2.89, "CCSD(T)": 3.04}, "agreement": "They agree on its sign, and span 0.71 eV (27% of ωB97M-V's).", "of_which_eV": {"zero-point": -0.09, "spin–orbit": -0.03}, "dissociation_energy_of_PtO(OH)⁻_into_these_in_ωB97M-V_eV": 5.52}, {"ion pair": "e⁻ + PtO(OH) → Pt(OH)⁺ + O⁻ + e⁻", "eV": {"ωB97M-V": 11.71, "PBE0-D3(BJ)": 12.09, "r²SCAN-D4": 12.66, "B2GP-PLYP-D3(BJ)": 12.16, "CCSD(T)": 12.37}, "agreement": "They agree on its sign, and span 0.95 eV (8% of ωB97M-V's).", "of_which_eV": {"zero-point": -0.09, "spin–orbit": 0.0}}]}, {"parts": [{"species": "PtO", "name": "platinum monoxide", "spins": {"PtO": "triplet", "PtO⁺": "quartet", "PtO⁻": "doublet"}, "in_ωB97M-V_eV": {"adiabatic ionisation energy": 9.63, "adiabatic electron affinity": 2.1}}, {"species": "OH", "name": "hydroxyl radical", "spins": {"OH": "doublet", "OH⁺": "triplet", "OH⁻": "singlet"}, "in_ωB97M-V_eV": {"adiabatic ionisation energy": 12.98, "adiabatic electron affinity": 1.7}}], "thresholds": [{"bond dissociation energy at 0 K": "PtO(OH) → PtO + OH", "eV": {"ωB97M-V": 3.37, "PBE0-D3(BJ)": 3.35, "r²SCAN-D4": 3.53, "B2GP-PLYP-D3(BJ)": 3.17, "CCSD(T)": 3.47}, "agreement": "They agree on its sign, and span 0.36 eV (11% of ωB97M-V's).", "of_which_eV": {"zero-point": -0.13, "spin–orbit": 0.1}}, {"dissociative ionisation": "e⁻ + PtO(OH) → PtO⁺ + OH + 2 e⁻", "eV": {"ωB97M-V": 13.0, "PBE0-D3(BJ)": 13.14, "r²SCAN-D4": 13.6, "B2GP-PLYP-D3(BJ)": 13.3, "CCSD(T)": 13.4}, "agreement": "They agree on its sign, and span 0.60 eV (5% of ωB97M-V's).", "of_which_eV": {"zero-point": -0.14, "spin–orbit": 0.16}, "dissociation_energy_of_PtO(OH)⁺_into_these_in_ωB97M-V_eV": 3.05}, {"dissociative ionisation": "e⁻ + PtO(OH) → PtO + OH⁺ + 2 e⁻", "eV": {"ωB97M-V": 16.34, "PBE0-D3(BJ)": 16.3, "r²SCAN-D4": 16.53, "B2GP-PLYP-D3(BJ)": 16.1, "CCSD(T)": 16.39}, "agreement": "They agree on its sign, and span 0.43 eV (3% of ωB97M-V's).", "of_which_eV": {"zero-point": -0.17, "spin–orbit": 0.1}, "dissociation_energy_of_PtO(OH)⁺_into_these_in_ωB97M-V_eV": 6.39}, {"dissociative attachment": "e⁻ + PtO(OH) → PtO⁻ + OH", "eV": {"ωB97M-V": 1.26, "PBE0-D3(BJ)": 1.27, "r²SCAN-D4": 1.46, "B2GP-PLYP-D3(BJ)": 1.13, "CCSD(T)": 1.27}, "agreement": "They agree on its sign, and span 0.33 eV (26% of ωB97M-V's).", "of_which_eV": {"zero-point": -0.14, "spin–orbit": -0.14}, "dissociation_energy_of_PtO(OH)⁻_into_these_in_ωB97M-V_eV": 4.14}, {"dissociative attachment": "e⁻ + PtO(OH) → PtO + OH⁻", "eV": {"ωB97M-V": 1.66, "PBE0-D3(BJ)": 1.77, "r²SCAN-D4": 1.92, "B2GP-PLYP-D3(BJ)": 1.43, "CCSD(T)": 1.69}, "agreement": "They agree on its sign, and span 0.49 eV (30% of ωB97M-V's).", "of_which_eV": {"zero-point": -0.13, "spin–orbit": 0.1}, "dissociation_energy_of_PtO(OH)⁻_into_these_in_ωB97M-V_eV": 4.54}, {"ion pair": "e⁻ + PtO(OH) → PtO⁺ + OH⁻ + e⁻", "eV": {"ωB97M-V": 11.29, "PBE0-D3(BJ)": 11.56, "r²SCAN-D4": 11.98, "B2GP-PLYP-D3(BJ)": 11.56, "CCSD(T)": 11.62}, "agreement": "They agree on its sign, and span 0.69 eV (6% of ωB97M-V's).", "of_which_eV": {"zero-point": -0.13, "spin–orbit": 0.16}}]}], "notes": ["In ωB97M-V the lowest dissociative ionisation here is e⁻ + PtO(OH) → PtO⁺ + OH + 2 e⁻, at 13.00 eV. It's the lowest in the other methods too.", "In ωB97M-V the lowest dissociative attachment here is e⁻ + PtO(OH) → PtO⁻ + OH, at 1.26 eV. It's the lowest in the other methods too."]}, "structures": [{"species": "PtO(OH)", "spin": "doublet", "⟨S²⟩_in_ωB97M-V": 0.8, "spins_relaxed": ["doublet", "quartet"], "electronic_energies_of_other_low_spins_over_this_one_eV": {"quartet": {"ωB97M-V": 0.32, "PBE0-D3(BJ)": 0.39, "r²SCAN-D4": 0.65, "B2GP-PLYP-D3(BJ)": 0.54}}, "starts_relaxed": {"by the learned potential": 50, "by DFT": 10}, "in_ωB97X-D3(BJ)": {"parts": [{"part": "Pt", "count": 1, "Hirshfeld_charge_e": 0.36, "Hirshfeld_spin": 0.41}, {"part": "O", "count": 1, "distances_Å": {"Pt–O": 1.705}, "Hirshfeld_charge_e": -0.23, "Hirshfeld_spin": 0.6}, {"part": "OH", "count": 1, "distances_Å": {"Pt–O": 1.847}, "Hirshfeld_charge_e": -0.14, "Hirshfeld_spin": -0.01}], "angles_degrees": {"O–Pt–O": [160]}, "zero_point_energy_eV": 0.42, "harmonic_wavenumbers_cm⁻¹": "111 408 723 731 955 3841", "atoms_Å": "Pt 0.000 0.000 0.000; O -0.456 0.491 -1.567; O 0.255 -1.093 1.467; H -0.506 -1.282 2.029"}}, {"species": "PtO(OH)⁺", "spin": "singlet", "spins_relaxed": ["singlet", "triplet", "quintet", "septet"], "electronic_energies_of_other_low_spins_over_this_one_eV": {"triplet": {"ωB97M-V": 0.2, "PBE0-D3(BJ)": 0.21, "r²SCAN-D4": 0.47, "B2GP-PLYP-D3(BJ)": 1.54, "note": "This is a mixture of spins (⟨S²⟩ is 2.42 in ωB97M-V), so the pure triplet's gap may differ much."}}, "starts_relaxed": {"by the learned potential": 80, "by DFT": 19}, "in_ωB97X-D3(BJ)": {"parts": [{"part": "Pt", "count": 1, "Hirshfeld_charge_e": 0.83}, {"part": "O", "count": 1, "distances_Å": {"Pt–O": 1.643}, "Hirshfeld_charge_e": 0.01}, {"part": "OH", "count": 1, "distances_Å": {"Pt–O": 1.737}, "Hirshfeld_charge_e": 0.16}], "angles_degrees": {"O–Pt–O": [172]}, "zero_point_energy_eV": 0.435, "harmonic_wavenumbers_cm⁻¹": "58 575 603 930 1138 3708", "atoms_Å": "Pt 0.000 0.000 0.000; O -0.412 -0.125 1.586; O 0.261 0.281 -1.694; H 0.243 0.567 -2.626"}}, {"species": "PtO(OH)⁻", "spin": "triplet", "⟨S²⟩_in_ωB97M-V": 2.02, "spins_relaxed": ["singlet", "triplet"], "electronic_energies_of_other_low_spins_over_this_one_eV": {"singlet": {"ωB97M-V": 0.32, "PBE0-D3(BJ)": 0.29, "r²SCAN-D4": 0.28, "B2GP-PLYP-D3(BJ)": 0.21, "note": "This is a mixture of spins (⟨S²⟩ is 0.96 in ωB97M-V), so the pure singlet's gap may differ much. It's probably about twice as large."}}, "starts_relaxed": {"by the learned potential": 44, "by DFT": 12}, "in_ωB97X-D3(BJ)": {"parts": [{"part": "Pt", "count": 1, "Hirshfeld_charge_e": -0.11, "Hirshfeld_spin": 1.06}, {"part": "O", "count": 1, "distances_Å": {"Pt–O": 1.773}, "Hirshfeld_charge_e": -0.48, "Hirshfeld_spin": 0.81}, {"part": "OH", "count": 1, "distances_Å": {"Pt–O": 1.971}, "Hirshfeld_charge_e": -0.41, "Hirshfeld_spin": 0.13}], "angles_degrees": {"O–Pt–O": [180]}, "zero_point_energy_eV": 0.396, "harmonic_wavenumbers_cm⁻¹": "183 184 571 709 866 3868", "atoms_Å": "Pt 0.000 0.000 0.000; O -0.151 1.230 -1.268; O 0.174 -1.373 1.403; H -0.196 -1.043 2.227"}}], "notes_on_the_results": {"doubts": ["ωB97M-V is 0.65 eV from CCSD(T) for e⁻ + PtO(OH) → Pt(OH)⁺ + O⁻ + e⁻ (and over 0.35 eV for the adiabatic ionisation energy and 3 more thresholds), so the main value is unsure.", "CCSD(T) is unsure, since its triples move it by 0.70 eV for e⁻ + PtO(OH) → Pt(OH)⁺ + O + 2 e⁻ (and over 0.6 eV for 1 more threshold).", "The double hybrid lies 0.67 eV outside the other functionals' range for the adiabatic ionisation energy. Either side may be wrong, as where one determinant describes a species badly.", "In the reference determinant of CCSD(T), PtO(OH) is a mixture of spins (⟨S²⟩ is 0.99, against 0.75 for a pure doublet), which makes CCSD(T) and B2GP-PLYP-D3(BJ) less sure.", "In ωB97M-V, PtO(OH)⁺ at the neutral's structure is a mixture of spins (⟨S²⟩ is 2.28, against 2.00 for a pure triplet), and no energy is corrected for that.", "In ωB97M-V, PtO(OH) at the anion's structure is a mixture of spins (⟨S²⟩ is 0.93, against 0.75 for a pure doublet), and no energy is corrected for that."]}, "run_times": ["search over shapes, conformers and spins, with the learned potential OrbMol-v2, 3 runs (2 to 4 atoms): 11 to 18 s each on 4 vCPUs (AMD EPYC).", "ωB97X-D3(BJ) relaxations of a neutral species, with its vibrations, and its single points in four functionals and with spin–orbit coupling, and its ions at that structure, its Hartree–Fock orbitals and its dipole in small fields, in PySCF, 5 runs (1 to 4 atoms): 21 to 822 s each on 4 vCPUs (AMD EPYC).", "CCSD(T) in a quadruple-zeta basis, in PySCF, 12 runs (2 to 4 atoms): 69 to 553 s each on 8 vCPUs (AMD EPYC, Intel Xeon).", "search over the ions' shapes, conformers and spins, with the learned potential OrbMol-v2, 2 runs (3 to 4 atoms): 15 to 41 s each on 4 vCPUs (AMD EPYC).", "ωB97X-D3(BJ) relaxations of a cation, with its vibrations, and its single points in four functionals and with spin–orbit coupling, in PySCF, 5 runs (1 to 4 atoms): 7 to 823 s each on 4 vCPUs (AMD EPYC).", "ωB97X-D3(BJ) relaxations of an anion, with its vibrations, and its single points in four functionals and with spin–orbit coupling, in PySCF, 5 runs (1 to 4 atoms): 10 to 702 s each on 4 vCPUs (AMD EPYC).", "CCSD(T) in a quadruple-zeta basis, in PySCF, 6 runs (1 to 2 atoms): 5 to 10 s each on 4 vCPUs (AMD EPYC)."]}